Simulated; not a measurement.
{"formula": "HgCr2Se4", "space_group": "Fd-3m", "property": "sound speeds, the Debye temperature, and rough estimates of the thermal conductivity", "method": {"name": "Christoffel's equation for sound, starting from the crystal as relaxed in optB88-vdW", "program": "VASP 6.6.1", "run_in": "optB88-vdW", "by_quantity": ["Debye temperature, longitudinal speed of sound, transverse speed of sound: optB88-vdW, from the elastic constants"], "in_general": "The elastic constants, from strained cells in the ground state's own method, give the speeds and the Debye temperature. Cahill's model gives the conductivity of a glass, and Slack's formula a rough one for the crystal, with no scattering calculated and the anharmonicity guessed from Poisson's ratio. In our test on 51 measured crystals, with r²SCAN's elastic constants, Slack's was typically off by a factor of 2.6, either way. The ground state's own program gives the stresses. Our own scripts fit the elastic constants to them, and apply the published formulas.", "caveats": ["The ground state's runs didn't search the filling of the open d or f shell, so a state of lower energy, perhaps with a gap, may have been missed."]}, "structure": {"origin_choice": 2, "cell": {"a": 10.881}, "sites": [["Hg", "8a", 0.125, 0.125, 0.125], ["Cr", "16d", 0.5, 0.5, 0.5], ["Se", "32e", 0.2661, 0.2661, 0.2661]], "relaxed_in": "optB88-vdW", "starting_structure": "a calculated one from the Materials Project"}, "values": {"longitudinal_sound_speed_of_a_polycrystal_in_km/s": 3.89, "shear_sound_speed_of_a_polycrystal_in_km/s": 1.87, "Debye_mean_of_the_sound_speeds_in_km/s": 2.09, "highest_sound_speed_in_any_direction_in_km/s": 4.11, "lowest_sound_speed_in_any_direction_in_km/s": 1.48, "acoustic_impedance_of_a_polycrystal_in_MRayl": 24.9, "Debye_temperature_from_the_elastic_constants_in_K": 218, "least_lattice_thermal_conductivity_at_300_K_by_Cahill's_model_in_W/(m_K)": 0.5, "lattice_thermal_conductivity_at_300_K_by_Slack's_formula_in_W/(m_K)": null}, "notes_on_the_results": {"notes": ["Sound, from the elastic constants by VASP's optB88-vdW: in a polycrystal 3.89 km/s lengthwise and 1.87 in shear, from a bulk modulus of 67.0 GPa, a shear modulus of 22.4 GPa and a density of 6.40 g/cm³. Its acoustic impedance is 24.9 MRayl.", "The three waves' speeds in km/s are 3.66, 2.19 and 2.19 along a. Over all directions they range from 1.48 to 4.11.", "Debye temperature: 218 K, from a mean speed of 2.09 km/s, which is over the single crystal's directions and weights the slowest waves most.", "Cahill's model gives 0.50 W/(m K) at 300 K for the conductivity that its lattice would have as a glass, which is roughly the least that it could have.", "In optB88-vdW it is a metal, whose electrons carry and scatter heat, so Slack's estimate is left out."]}, "run_times": {"this_calculation": ["The learned potential PET-OMat, finite-difference Hessian to precondition DFT's relaxation, 3 runs (14 atoms): 9 s each on 4 vCPUs (Intel Xeon), summing to 27 s.", "VASP, optB88-vdW relaxation in a fixed cell for the elastic constants, 3 runs (14 atoms, 8×8×8 k-mesh, spin-polarised): from 29 min (2 steps) to 81 min (4 steps) on 16 vCPUs, summing to 2.8 h.", "Together these used 45 vCPU-hours."]}}